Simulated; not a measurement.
{"formula": "Ti2Ni9Ga", "space_group": "P4/mmm", "property": "orbital make-up of the electronic states", "method": {"name": "r²SCAN, with Löwdin's projections of the states", "program": "our DFT code", "known_error": "In our tests on 61 crystals, our DFT code and VASP agreed within 0.05 eV on a centre and 1 point on a share nine times in ten, but another choice of orbitals often changes a share by 10 to 60% of itself, and typically moves a centre by 0.1 eV, or by 0.3 for an early metal's d and 0.7 for a metal's p."}, "notes": ["Our DFT code projects the states on free atoms' orbitals, made orthogonal by Löwdin's method, and our own script averages over energy, so counts and shares are approximate.", "A shell's centre is the mean energy of the middle 80% of its filled states, over all its element's atoms, and its marks are the means around their 10% and 90% points. Its count includes its share of the bonds, so a formally empty shell has one too.", "Energies are from the Fermi level, and states are counted down to −12 eV, or −17 for Ti 3d, Ga 4s and Ga 4p. A shell may have gaps between its marks, so its centre is a mean and needn't be a level. Weight in a distant band can pull a mark far out, and the centre too.", "Densities of states are of both spins, and are converged to about 5%, except beside narrow peaks and in dips. Those at the Fermi level are averaged over about 0.1 eV, so beside a steep edge they take in its tail.", "The rest of the states lies in shells that aren't named, such as most elements' outer s, or in no orbital, as between the atoms. Most metals' empty p shells aren't projected on, so their neighbours' counts and shares take in part of that weight."], "caution": "The crystal's structure or ground state is in some doubt; see the notes after the results.", "structure": {"cell": {"a": 3.565, "c": 10.634}, "sites": [["Ti", "2g", 0, 0, 0.33], ["Ni", "1c", 0.5, 0.5, 0], ["Ni", "2e", 0, 0.5, 0.5], ["Ni", "2h", 0.5, 0.5, 0.332], ["Ni", "4i", 0, 0.5, 0.1649], ["Ga", "1a", 0, 0, 0]], "relaxed_in": "r²SCAN", "starting_structure": "a calculated one from the Alexandria database"}, "values": {"filled_shells": {"Ti 3d": {"electrons_per_atom": 3.0, "centre_eV": -2.76, "lower_mark_eV": -4.6, "upper_mark_eV": -0.9}, "Ni 3d": {"electrons_per_atom": 8.8, "centre_eV": -2.04, "lower_mark_eV": -3.7, "upper_mark_eV": -0.7}, "Ga 4s": {"electrons_per_atom": 1.3, "centre_eV": -7.44, "lower_mark_eV": -9.9, "upper_mark_eV": -2.1}, "Ga 4p": {"electrons_per_atom": 2.6, "centre_eV": -4.34, "lower_mark_eV": -7.2, "upper_mark_eV": -1.7}}, "states_at_the_fermi_level_per_eV_per_atom": 0.45, "mean_states_per_eV_per_atom_in_ranges_from_the_fermi_level": {"−1.5 to 0 eV": 1.77, "−0.3 to 0 eV": 0.87, "0 to 0.3 eV": 0.24, "0 to 1.5 eV": 0.75}, "shares_at_the_fermi_level_percent": {"Ni 3d": 88, "Ti 3d": 5, "Ga 4p": 1, "the rest": 6}, "states_at_the_fermi_level_per_eV_per_atom_of_its_element": {"Ti 3d": 0.12, "Ni 3d": 0.52, "Ga 4s": 0.015, "Ga 4p": 0.067}}, "ground_state": {"method": "r²SCAN", "program": "our DFT code", "energy_above_hull_meV_per_atom": 1, "magnetic_order": "ferromagnetic", "kind_of_order_is_decided_in_this_method": false}, "notes_on_the_results": {"notes": ["Within 1.5 eV of the Fermi level the density of states, per eV and atom and averaged over about 0.1 eV, is highest (2.83) at −1.20 eV. Within 1.5 eV of the Fermi level it is lowest (0.12) at +0.30 eV.", "The remaining notes are on the crystal's structure and ground state.", "The magnetic order is undecided, since the lowest states are too close to rank with confidence. DFT often gives a metal weak moments that the real one lacks, so this one's may not be real."]}, "run_times": {"this_property": ["Our DFT code, r²SCAN single point with density of states (12 atoms, 400 k-points, 2,268-point k-mesh for the density of states, spin-polarised): 60 s on 16 vCPUs (AMD EPYC)."]}}